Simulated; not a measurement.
{"formula": "Li4FeRuO6", "space_group": "C2", "property": "Bader charges", "method": {"name": "r²SCAN+U (U = 2.5 eV on Fe), with Bader's analysis of the density", "program": "our DFT code", "known_error": "In our tests on over 100 crystals, our DFT code's and VASP's mean charges of an element differed by 0.01 e in the median, and by about 0.3 e at most, in perchlorates, where our DFT code's match a calculation with all the electrons."}, "notes": ["A Bader charge is not an oxidation state: in a salt it's usually smaller, and in an alloy it also counts how the atoms share the space.", "Our own script averages the atoms' charges, and gives any maximum of the density on a bond between two like atoms of a non-metal or metalloid to those atoms.", "The remaining notes are on the crystal's structure and ground state.", "r²SCAN+U can choose the wrong magnetic order, or give one to a crystal that really has none."], "caution": "The crystal's structure or ground state is in some doubt; see the notes after the results.", "structure": {"cell": {"a": 5.096, "b": 8.797, "c": 5.078, "beta": 109.84}, "sites": [["Li", "2a", 0, 0, 0], ["Li", "2a", 0, 0.3205, 0], ["Li", "2a", 0, 0.6563, 0], ["Li", "2b", 0, 0.1594, 0.5], ["Fe", "2b", 0, 0.8263, 0.5], ["Ru", "2b", 0, 0.4923, 0.5], ["O", "4c", 0.2267, 0.6558, 0.7347], ["O", "4c", 0.2406, 0.4863, 0.2707], ["O", "4c", 0.2468, 0.3377, 0.7319]], "relaxed_in": "r²SCAN+U (U = 2.5 eV on Fe)", "starting_structure": "a calculated one from the Open Quantum Materials Database"}, "values": {"mean_charges_e": {"Li": 0.9, "Fe": 1.89, "Ru": 2.07, "O": -1.26}, "mean_basin_volumes_Å3": {"Li": 2.9, "Fe": 7.3, "Ru": 9.6, "O": 13.1}}, "ground_state": {"method": "r²SCAN+U", "program": "our DFT code", "energy_above_hull_meV_per_atom": 1, "magnetic_order": "antiferromagnetic"}, "notes_on_the_results": {"notes": ["The remaining notes are on the crystal's structure and ground state.", "The crystal has moments on Ru, which has no U, and in our tests on such compounds the gap in r²SCAN+U was typically a third of HSE06's.", "The ground state leaves out spin–orbit coupling, which is strong on Ru, and can change or remove the moments, and with them the order and any gap."]}, "run_times": {"this_property": ["Our DFT code, r²SCAN+U single point with Bader charges (24 atoms, 225 k-points, spin-polarised): 52 s on 16 vCPUs (Intel Xeon)."]}}